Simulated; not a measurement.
{"formula": "CuAu12Zn7", "space_group": "R-3", "property": "orbital make-up of the electronic states", "method": {"name": "r²SCAN, with Löwdin's projections of the states", "program": "our DFT code", "known_error": "In our tests on 61 crystals, our DFT code and VASP agreed within 0.05 eV on a centre and 1 point on a share nine times in ten, but another choice of orbitals often changes a share by 10 to 60% of itself, and typically moves a centre by 0.1 eV, or by 0.3 for an early metal's d and 0.7 for a metal's p."}, "notes": ["Our DFT code projects the states on free atoms' orbitals, made orthogonal by Löwdin's method, and our own script averages over energy, so counts and shares are approximate.", "A shell's centre is the mean energy of the middle 80% of its filled states, over all its element's atoms, and its marks are the means around their 10% and 90% points. Its count includes its share of the bonds, so a formally empty shell has one too.", "In our tests against measurement (in arXiv:1505.05245 and arXiv:2007.11150), r²SCAN put the d states of Zn and Cd 1.6 to 3.2 eV too high.", "Energies are from the Fermi level, and states are counted down to −12 eV, or −17 for Zn 3d. A shell may have gaps between its marks, so its centre is a mean and needn't be a level. Weight in a distant band can pull a mark far out, and the centre too.", "Densities of states are of both spins, and are converged to about 5%, except beside narrow peaks and in dips. Those at the Fermi level are averaged over about 0.1 eV, so beside a steep edge they take in its tail.", "These states are calculated without spin–orbit coupling, which would split Au 5d."], "caution": "Some of these results are doubtful; see the notes after them.", "structure": {"cell": {"a": 11.969, "c": 8.089}, "sites": [["Cu", "3a", 0, 0, 0], ["Au", "18f", 0.0303, 0.2312, 0.5677], ["Au", "18f", 0.0617, 0.2341, 0.914], ["Zn", "3b", 0, 0, 0.5], ["Zn", "18f", 0.054, 0.2209, 0.2412]], "relaxed_in": "r²SCAN", "starting_structure": "a calculated one from the Alexandria database"}, "values": {"filled_shells": {"Cu 3d": {"electrons_per_atom": 9.8, "centre_eV": -2.49, "lower_mark_eV": -4.5, "upper_mark_eV": -1.8}, "Au 5d": {"electrons_per_atom": 9.8, "centre_eV": -4.88, "lower_mark_eV": -6.8, "upper_mark_eV": -3.1}, "Zn 3d": {"electrons_per_atom": 10.0, "centre_eV": -7.74, "lower_mark_eV": -8.1, "upper_mark_eV": -6.7}}, "states_at_the_fermi_level_per_eV_per_atom": 0.25, "mean_states_per_eV_per_atom_in_ranges_from_the_fermi_level": {"−1.5 to 0 eV": 0.28, "−0.3 to 0 eV": 0.26, "0 to 0.3 eV": 0.26, "0 to 1.5 eV": 0.27}, "shares_at_the_fermi_level_percent": {"Au 5d": 15, "Cu 3d": 2, "Zn 3d": 1, "the rest": 83}, "states_at_the_fermi_level_per_eV_per_atom_of_its_element": {"Cu 3d": 0.097, "Au 5d": 0.062, "Zn 3d": 0.005}}, "ground_state": {"method": "r²SCAN", "program": "our DFT code", "energy_above_hull_meV_per_atom": 51, "magnetic_order": "none"}, "notes_on_the_results": {"notes": ["Within 1.5 eV of the Fermi level the density of states, per eV and atom and averaged over about 0.1 eV, is highest (0.34) at the lower end of that range. Within 1.5 eV of the Fermi level it is lowest (0.25) at +0.40 eV.", "The rest of the states lies in shells that aren't named, such as most elements' outer s, or in no orbital, as between the atoms. At the Fermi level it is so large that the named shells are a poor description. Most metals' empty p shells aren't projected on, so their neighbours' counts and shares take in part of that weight."]}, "run_times": {"this_property": ["Our DFT code, r²SCAN single point with density of states (20 atoms, 6×6×6 k-mesh, 11×11×11 k-mesh for the density of states): 2.6 min on 16 vCPUs (Intel Xeon)."]}}